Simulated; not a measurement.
{"formula": "Ba4AgN", "space_group": "P2_1/c", "property": "relaxed structure and formation energy", "method": {"name": "r²SCAN", "program": "dft", "known_error": "On alloys and other crystals with few anions or none in our tests, it missed measured formation enthalpies by 0.05 eV per atom and volumes by 1.5% on average. Its competing phases and elements may have used any of our builds. Put on one zero, their energies agreed within 0.13 meV per atom in nine of ten, but about one magnetic run in fifty ended in another state."}, "notes": ["The hull is built from a list of measured and predicted phases of these elements, in the same method. Most of those were relaxed by a learned potential and then loosely by DFT, which in a few left the potential's cell as it was.", "In our tests the cohesive energies of 22 transition metals missed by 0.4 eV per atom on average, and a compound carries its elements' errors in proportion.", "The states at the Fermi level are averaged over about 0.1 eV.", "A label such as Ba1 counts that element's sites, in the structure's order.", "The formation energy is relative to bcc Ba, fcc Ag and N₂ molecules.", "Our list of phases has no other structure of this formula, so none was compared."], "structure": {"cell": {"a": 6.821, "b": 11.957, "c": 14.016, "beta": 113.93}, "sites": [["Ba", "4e", -0.0186, 0.243, 0.4188], ["Ba", "4e", 0.261, 0.5756, 0.8588], ["Ba", "4e", 0.2702, 0.5887, 0.3736], ["Ba", "4e", 0.3134, 0.2406, 0.7485], ["Ag", "4e", 0.1989, 0.016, 0.0922], ["N", "4e", 0.0632, 0.7447, 0.7673]], "relaxed_in": "r²SCAN", "before_relaxation": {"source": "a calculated one from the Alexandria database", "space_group": "P2_1/c", "cell": {"a": 6.927, "b": 12.058, "c": 14.256, "beta": 115.43}, "sites": [["Ba", "4e", 0.0032, 0.2432, 0.4261], ["Ba", "4e", 0.2609, 0.5777, 0.858], ["Ba", "4e", 0.2639, 0.591, 0.3729], ["Ba", "4e", 0.3296, 0.2403, 0.7587], ["Ag", "4e", 0.2082, 0.0139, 0.0962], ["N", "4e", 0.0516, 0.744, 0.7616]]}}, "values": {"formation_energy_eV_per_atom": -0.347, "energy_above_hull_meV_per_atom": 44, "cohesive_energy_eV_per_atom": 2.98, "band_gap_eV": 0.0, "states_at_fermi_level_per_eV_per_atom": 0.54, "unenhanced_sommerfeld_coefficient_mJ_per_K2_per_mol_of_atoms": 1.28, "density_g_per_cm3": 4.27, "volume_Å3_per_atom": 43.54, "magnetic_order": "none", "dimensions_of_bonding": 3, "is_polar": false, "nearest_neighbours_Å": {"Ba–N": 2.48, "Ag–Ag": 2.92}, "neighbours": {"Ba1": "1 N at 2.50 Å and 2 Ag at 3.47 and 3.67 Å", "Ba2": "1 N at 2.48 Å and 1 Ag at 3.75 Å (N–Ba–Ag 85°)", "Ba3": "1 N at 2.54 Å and 3 Ag (1 at 3.52, 1 at 3.53 and 1 at 3.56 Å)", "Ba4": "1 N at 2.49 Å and 1 Ag at 3.53 Å (N–Ba–Ag 88°)", "Ag": "1 Ag at 2.92 Å and 7 Ba at 3.47 to 3.75 Å", "N": "4 Ba at 2.48 to 2.54 Å [NBa₄ tetrahedron, angles 103 to 113°]"}, "shortest_distances_of_other_pairs_Å": {"Ba–Ba": 3.91}, "lowest_mixture_of_other_formulas": [{"formula": "Ba3N", "space_group": "P6_3/mcm", "share_of_atoms": 0.667, "formation_energy_eV_per_atom": -0.453, "structure_is_from": "the Materials Project"}, {"formula": "BaAg", "space_group": "Pnma", "share_of_atoms": 0.333, "formation_energy_eV_per_atom": -0.267, "structure_is_from": "the Materials Project"}], "energy_above_that_mixture_meV_per_atom": 44}, "notes_on_the_results": {"notes": ["DFT reaches this structure both by itself and after a learned potential has taken the relaxation's first steps. No distortion of lower symmetry was looked for, except any that an order of spins or orbitals brings, so the crystal may be unstable against one.", "No moments survive from a start with parallel spins."]}, "run_times": {"relaxation_and_ground_state": ["The learned potential PET-MAD, first guess at the structure, which DFT may not use (24 atoms): 13 s on 4 vCPUs (AMD EPYC).", "r²SCAN single point, 4 runs (24 atoms): from 8 s (45 k-points, light settings) to 2.5 min (12 k-points, spin-polarised) on 16 vCPUs, summing to 4.8 min.", "r²SCAN relaxation, 3 runs (24 atoms): from 35 s (16 k-points, 4 steps) to 87 s (45 k-points, 8 steps) on 16 vCPUs (Intel Xeon), summing to 3.4 min.", "r²SCAN single point with band energies (24 atoms, 54 k-points, bands at 93 k-points): 1.9 min on 16 vCPUs (Intel Xeon).", "Together these used 2.7 vCPU-hours."]}}